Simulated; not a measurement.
{"formula": "IrSiS", "space_group": "P2_1/c", "property": "point defect", "of": {"defect": "interstitial H"}, "method": {"name": "r²SCAN supercell at one k-point, searched from several starting structures in PBEsol, corrected for its size, and set against HSE06's band edges", "program": "VASP 6.6.1, with our DFT code for the band edges and the permittivity, and pydefect 0.10.1 for the correction", "known_error": "Hydrogen's levels were 0.07 eV from measured ones on average in eight semiconductors; formation energies were 0.5 eV off for Schottky and Frenkel pairs, nearly all in halides, and a like calculation of neutral oxygen vacancies was 0.8 eV off."}, "notes": ["Charges from +1 to −1 were calculated, in a supercell of 72 atoms whose images lie 11.2 Å apart. There, at one mean-value k-point, away from Γ, VASP relaxed 14 defect structures with PBEsol, and then, with r²SCAN, the best at each charge that the defect held. A relaxation stops, often at its first step in the second functional, once it is predicted to gain under 4 meV more in the first or 8 meV in the second, and that gain is counted. One that runs out of steps may have up to 50 meV left. The size correction (after Kumagai and Oba) uses a static permittivity of 15.9 to 17.2 by axis.", "H₂ is taken as no richer than at 1000 K and 1 bar, and all else is at 0 K. Steam and hydrogen's other gaseous compounds are counted only as solids at 0 K, so in a crystal that hydrogen reduces easily the true formation energy is higher.", "Only its likeliest places were calculated, so a lower one may have been missed. Only the nearest neighbours are listed, so longer bonds may be left out.", "The remaining notes are on the crystal's structure and ground state.", "The gap in r²SCAN is typically 20 to 30% too narrow, by our tests."], "structure": {"cell": {"a": 5.861, "b": 5.896, "c": 5.954, "beta": 111.6}, "sites": [["Ir", "4e", 0.2283, 0.005, 0.2079], ["Si", "4e", 0.1606, 0.1304, 0.8164], ["S", "4e", 0.3392, 0.6126, 0.1355]], "relaxed_in": "r²SCAN", "starting_structure": "a guess, made by putting other elements into another crystal's structure, and relaxing or resizing it with learned potentials"}, "values": {"host_band_gap_eV": 1.81, "stable_charges": [1, -1], "further_charges_may_be_stable": true, "transition_levels": [{"charges": "+1/-1", "above_valence_band_eV": 1.34, "below_conduction_band_eV": 0.47}], "formation_energy_with_fermi_level_at_valence_band_top_eV": {"+1": 0.8, "0": 2.16, "-1": 3.49}, "formation_energy_with_fermi_level_in_mid_gap_eV": 1.71, "growth_for_these_energies": {"favours_the_defect": "most", "chemical_potentials_from_elements_at_0_K_eV": {"H": -0.71}, "in_equilibrium_with": ["H₂ gas at 1000 K and 1 bar"]}, "capture_of_a_carrier": {"charge_before": -1, "captures": "hole", "zero_phonon_line_eV": 1.34, "relaxation_energy_eV": 0.47, "mean_phonon_energy_meV": 31, "huang_rhys_factor": 15.5, "classical_barrier_to_nonradiative_capture_eV": 0.39, "emission_peak_if_radiative_eV": 0.86, "emission_width_at_300_K_eV": 0.39}}, "ground_state": {"method": "r²SCAN", "program": "our DFT code", "energy_above_hull_meV_per_atom": 0, "magnetic_order": "none"}, "notes_on_the_results": {"notes": ["Aligned by the mean electrostatic potential, HSE06's valence-band top lies 0.35 eV below r²SCAN's, and its conduction-band bottom 0.18 eV above r²SCAN's, whose gap is 1.28 eV with the supercell's settings. These values leave out spin–orbit coupling, which narrows the ground state's gap by 0.08 eV. Unless it is said below, a deep level stays put while those edges move, so its depth changes by that edge's shift.", "The level (+1/−1) takes more than one electron at once, but there the charge 0 lies 0.01 eV higher, so near that a negative U isn't shown.", "At a charge of +1, it has 1 Ir at 1.59 Å and 1 Si at 1.71 Å. At a charge of −1, it has 1 Si at 1.64 Å and 1 Ir at 1.77 Å.", "At a charge of −1 the defect can capture a hole from the valence-band top, which frees 1.34 eV. The atoms then move, by 3.4 amu^½ Å in mass-weighted distance, and give 0.47 eV to phonons, so the emission peaks at 0.86 eV. Of that relaxation, 0.03 eV is the correction for the cell's size, mostly for the ions' polarisation beyond it. The motion and its forces are only those within the cell. By the forces that set off that motion, the phonons' mean energy is 31 meV, and so the Huang–Rhys factor is 16. That makes the band 0.28 eV wide at half its height in the cold, and 0.39 eV at 300 K. The two states' parabolas cross 0.39 eV up, which is the classical barrier to capture without light. Any error in HSE06's gap passes into these energies. This capture is at the level (0/−1), 1.34 eV above the valence-band top and 0.48 eV below the conduction-band bottom. That isn't among the levels above, since the state at a charge of 0 misses being stable by 0.01 eV where it comes nearest. In that state, with one unpaired electron and 46% of the atoms' spin on one Ir, it has 1 Si at 1.58 Å and 1 Ir at 1.73 Å. Stiff modes rule the phonons' mean energy, so the Huang–Rhys factor is a lower bound. In our tests in GaN, this method's emission peaks were 0.15 to 0.9 eV too low."]}, "run_times": {"this_property": ["Our DFT code, r²SCAN single point (12 atoms, 48 k-points): 5 s on 4 vCPUs (AMD EPYC).", "Our DFT code, HSE06 single point with band energies (12 atoms, 80 k-points, bands at 7 k-points): 2.7 min on 16 vCPUs (Intel Xeon).", "Our DFT code, r²SCAN single point with band energies (12 atoms, 96 k-points, bands at 4 k-points): 16 s on 4 vCPUs (Intel Xeon).", "Our DFT code, r²SCAN DFPT Γ-point phonons, permittivity and Born charges with their ground state (12 atoms, 128 k-points, further k-points of its own for the field's response): 1.7 min on 16 vCPUs (AMD EPYC).", "pydefect, finite-size charge corrections, 15 runs: 2 to 3 s each on 4 vCPUs (AMD EPYC), summing to 31 s.", "Its runs, timed or not, include those on the perfect crystal, and any on an element, but not those behind its hull of competing phases."]}}